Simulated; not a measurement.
{"formula": "Co3RhAl4", "space_group": "P4/mmm", "property": "plasma frequency and Fermi velocity", "method": {"name": "r²SCAN", "program": "The DFT code and BoltzTraP2 26.3.1", "known_error": "In our tests on 28 metals, its plasma frequencies missed the measured ones by 13% in the median and were mostly too high, most of all in the magnets Fe and FeSn, at 1.7 and 2.6 times the measured."}, "notes": ["BoltzTraP2 interpolated the bands from 525 irreducible k-points. The sums over the Fermi surface are at 300 K, without spin–orbit coupling. The plasma frequency is Drude's, unscreened. All electrons are taken to have one mean free path λ, which isn't calculated. Correlations that make electrons heavier are left out.", "These are the figures of the magnetic order that is given, and can change much with that order.", "The remaining notes are on the crystal's structure and ground state.", "r²SCAN puts the magnetic metals Cr, Fe and Co too low in energy beside many of their compounds, so one that has been made can seem unstable, most of all where that element is among its competing phases.", "r²SCAN can give a metal moments that are too large, or that the real one lacks, and can choose the wrong order."], "structure": {"cell": {"a": 2.887, "c": 11.376}, "sites": [["Co", "1a", 0, 0, 0], ["Co", "2g", 0, 0, 0.2441], ["Rh", "1b", 0, 0, 0.5], ["Al", "2h", 0.5, 0.5, 0.1219], ["Al", "2h", 0.5, 0.5, 0.3645]], "relaxed_in": "r²SCAN", "starting_structure": "a calculated one from the Alexandria database"}, "values": {"plasma_frequency_eV": 4.05, "rms_fermi_velocity_1e5_m_per_s": 5.73, "resistivity_times_mean_free_path_1e-16_ohm_m2": 18.2, "lowest_plasma_frequency_eV": 3.07, "highest_plasma_frequency_eV": 4.46, "resistivity_times_mean_free_path_along_best_axis_1e-16_ohm_m2": 14.4, "resistivity_times_mean_free_path_along_worst_axis_1e-16_ohm_m2": 37.6, "spin_polarisation_of_current_percent": 11}, "ground_state": {"method": "r²SCAN", "program": "dft", "energy_above_hull_meV_per_atom": 7, "magnetic_order": "ferrimagnetic", "kind_of_order_is_decided_in_this_method": false}, "notes_on_the_results": {"notes": ["The plasma frequency is 4.46 eV in the ab plane and 3.07 along c, with a root mean square of 4.05.", "The resistivity times λ is 14.4 × 10⁻¹⁶ Ω m² in the ab plane and 37.6 along c, with a harmonic mean of 18.2.", "The mean plasma frequency is 3.02 eV for the majority spin and 2.70 eV for the minority spin, which add in squares. In these sums the two spins have 0.13 and 0.10 states per eV and atom, with root-mean-square velocities of 5.63 and 5.87 × 10⁵ m/s. With one relaxation time, the current's spin polarisation is 11%, in favour of the majority spin."]}, "run_times": {"this_property": ["r²SCAN single point with band energies, 5 runs (8 atoms, 1,152 k-points, spin-polarised): from 10 s (bands at 90 k-points) to 20 s (bands at 525 k-points) on 16 vCPUs (AMD EPYC), summing to 77 s.", "BoltzTraP2, band interpolation and Boltzmann transport, 3 runs (8 atoms): from 8 s (15 bands, 90 irreducible k-points) to 12 s (14 bands, 525 irreducible k-points) on 4 vCPUs (AMD EPYC), summing to 30 s.", "Together these used 23 vCPU-minutes."]}}